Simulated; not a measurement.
{"formula": "TmCd2", "space_group": "P6/mmm", "property": "surface energy and work function", "of": {"face": "(1 0 -1 1)", "termination": "Cd, with Tm at 0.44 Å beneath it as cut"}, "method": {"name": "r²SCAN on a slab", "program": "our DFT code", "known_error": "In our r²SCAN tests, work functions were 0.2 eV too low on average and up to 0.7 (37 faces of 16 crystals), and five elements' mean surface energies within 21% of measurement; compounds' are untested."}, "notes": ["The surface stress is rough: in our test on one face of a metal, it went from 0.8 to 1.9 N/m with the mesh and the thickness.", "The slab is bare and stoichiometric. A learned potential (PET-OMat) chose its cut and starting positions, from which r²SCAN relaxed it. A reconstruction may have been missed, and no other thickness was tried.", "The remaining notes are on the crystal's structure and ground state.", "Tm is calculated as trivalent, with its 4f electrons held in the core, so their moment and levels are left out. Its PAW file is pslibrary's, regenerated with an added f projector that was set by agreement with VASP."], "structure": {"cell": {"a": 4.872, "c": 3.408}, "sites": [["Tm", "1a", 0, 0, 0], ["Cd", "2d", "1/3", "2/3", 0.5]], "relaxed_in": "r²SCAN", "starting_structure": "a measured one from the Crystallography Open Database", "slab": {"atoms": 18, "thickness_A": 15.9, "surface_cell": {"a": 4.87, "b": 5.95, "gamma": 65.8}}}, "values": {"surface_energy_J_per_m2": 0.99, "work_function_eV": 3.76, "tensile_surface_stress_averaged_over_directions_N_per_m": 0.7, "outer_atoms_move_out_from_slab_middle_A": {"Cd": -0.15}}, "ground_state": {"method": "r²SCAN", "program": "our DFT code", "energy_above_hull_meV_per_atom": 0, "magnetic_order_without_4f_moments": "none"}, "notes_on_the_results": {"notes": ["The cut breaks 22.7 Tm–Cd (3.29 Å), 11.4 Cd–Cd (2.81 to 3.41 Å) and 3.8 Tm–Tm (3.41 Å) bonds per nm², for the two new faces together.", "The remaining notes are on the crystal's structure and ground state.", "The crystal's relaxation began in space group P-3m1 with 3 atoms in the primitive cell, and ended within 0.03 Å of the higher symmetry of space group P6/mmm."]}, "run_times": {"this_property": ["The learned potential PET-OMat, first guess at the structure, which DFT may not use (3 atoms): 8 s on 4 vCPUs (Intel Xeon).", "The learned potential PET-OMat, screening and relaxations of candidate slabs, 3 runs (at most 112 atoms): from 22 s (1 face) to 85 s (11 faces) on 16 vCPUs (AMD EPYC), summing to 2.2 min.", "Our DFT code, r²SCAN relaxation in a fixed cell, 4 runs (cell with vacuum): from 11 s (12 atoms, 88 k-points, 4 steps) to 50 s (30 atoms, 40 k-points, 5 steps) on 16 vCPUs (AMD EPYC), summing to 1.9 min.", "Our DFT code, r²SCAN single point, 4 runs: from 19 s (12 atoms, 192 k-points, cell with vacuum) to 73 s (30 atoms, 84 k-points, cell with vacuum) on 16 vCPUs, summing to 2.5 min.", "Our DFT code, r²SCAN single point, 4 runs: from 14 s (3 atoms, 2,880 k-points) to 53 s (15 atoms, 144 k-points, cell with vacuum) on 4 vCPUs (AMD EPYC), summing to 2.7 min.", "Together these used 2.0 vCPU-hours.", "These runs were for 4 cuts of its faces together."]}}